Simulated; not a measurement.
{"formula": "CH3CeO7S", "space_group": "P4_3", "property": "effective masses", "method": {"name": "r²SCAN+U without spin–orbit coupling or phonons, as the bare bands' conductivity masses, averaged over each edge's carriers at 300 K", "program": "The DFT code and BoltzTraP2 26.3.1"}, "notes": ["A carrier's mass is the harmonic mean over directions.", "The distance to the next band is the least at one k-point, among the states within 0.1 eV of the edge.", "A density-of-states mass is that of one band with both spins which would hold as many carriers.", "The moments are held in their order, which a real crystal may have lost at 300 K. Another order, even of nearly the same energy, can halve or double a heavy mass.", "Values are capped at 50 mₑ. A heavier mass is only rough, and the interpolation's noise can make it far too light.", "These masses can depend strongly on the U, and with the same U two codes differed by a quarter in one of our tests. Real carriers in such a crystal may hop as small polarons, which are left out.", "The remaining notes are on the crystal's structure and ground state.", "In our tests on UO₂, CeO₂ and CeF₃, the gap in r²SCAN+U was about 1 to 3 eV too narrow (against the measured gaps in Chen and Kaltsoyannis, J. Phys. Chem. C 126, 11426, 2022; Lukens et al., Chemical Science, 2023; and Itoh et al., Journal of Luminescence, 2009).", "r²SCAN+U can choose the wrong magnetic order, or give one to a crystal that really has none."], "caution": "Some of these results are doubtful; see the notes after them.", "structure": {"cell": {"a": 6.983, "c": 11.774}, "sites": [["Ce", "4a", 0.11, 0.3594, 0], ["H", "4a", 0.0098, 0.8434, 0.9582], ["H", "4a", 0.1743, 0.5952, 0.7734], ["H", "4a", 0.3745, 0.5373, 0.8188], ["C", "4a", 0.0961, 0.8496, 0.0359], ["S", "4a", 0.2502, 0.3865, 0.3087], ["O", "4a", 0.0117, 0.8538, 0.3239], ["O", "4a", 0.1298, 0.3396, 0.2096], ["O", "4a", 0.1309, 0.4626, 0.4009], ["O", "4a", 0.1403, 0.6968, 0.0856], ["O", "4a", 0.2113, 0.6541, 0.5993], ["O", "4a", 0.2426, 0.5621, 0.8424], ["O", "4a", 0.3943, 0.5345, 0.2767]], "relaxed_in": "r²SCAN+U (U = 1 eV on Ce)", "starting_structure": "a measured one from the Crystallography Open Database"}, "values": {"electron_mass_mₑ": "over 50", "electron_masses_by_direction_mₑ": {"in the ab plane": "over 50", "along c": "over 50"}, "electron_density_of_states_mass_mₑ": 45, "effective_density_of_conduction_states_at_300_K_per_cm3": 7.5e+21, "conduction_bottom_at": "X", "distance_to_the_next_conduction_band_of_its_spin_eV": 0.0, "distance_to_the_conduction_bottom_of_the_other_spin_eV": 0.74, "hole_mass_mₑ": "over 50", "hole_masses_by_direction_mₑ": {"in the ab plane": "over 50", "along c": "over 50"}, "hole_density_of_states_mass_mₑ": 25, "effective_density_of_valence_states_at_300_K_per_cm3": 3.1e+21, "valence_top_at": "M", "distance_to_the_next_valence_band_of_its_spin_eV": 0.0, "distance_to_the_valence_top_of_the_other_spin_eV": 2.12}, "ground_state": {"method": "r²SCAN+U", "program": "dft", "energy_above_hull_meV_per_atom": 42, "magnetic_order": "ferromagnetic", "kind_of_order_is_decided_in_this_method": false}, "notes_on_the_results": {"notes": ["The conduction band comes within 0.02 eV of its bottom at M too.", "Electrons, whose edge lies at X: 540 mₑ in the ab plane and 600 along c, with a harmonic mean of 560. Their band comes within 0.02 eV of that edge at M, where the gap counts as direct. Their density-of-states mass, that of one band with both spins which would hold as many carriers as all their valleys do, is 44.7 mₑ. Two bands of one spin meet at the edge, to within 5 meV. The other spin's edge lies about 0.74 eV higher.", "Holes, whose edge lies at M: 660 mₑ in the ab plane and 310 along c, with a harmonic mean of 480. Their density-of-states mass, that of one band with both spins which would hold as many carriers as all their valleys do, is 24.9 mₑ. At the edge's own wavevector, the next band of its spin lies 0.02 eV lower. Among the states within 0.1 eV of the edge, that vertical distance falls to zero. The other spin's edge lies about 2.12 eV lower.", "HSE06 puts the conduction bottom at Γ, so the electrons' masses may differ from these.", "HSE06 puts the valence top at Γ, so the holes' masses may differ from these.", "The gap of these bands, 2.03 eV, is well under HSE06's, 4.66, so their edges may be other states than the real ones, or have other shapes.", "The conduction band may be cerium's 4f, which r²SCAN misplaces.", "The interpolation failed our checks on a uniform k-mesh of 100 points, so these masses are from one of 720, with any finer points near the band edges.", "A check of the slopes at some points suggests that the interpolation makes the holes about 7% too light.", "The remaining notes are on the crystal's structure and ground state.", "The magnetic order is undecided, since the lowest states are too close to rank with confidence."], "on_the_method": {"known_error": "We have no test on magnets or on bands as narrow as its electrons' and holes', whose masses depend strongly on the functional and the U, and whose real carriers often hop as small polarons."}}, "run_times": {"this_property": ["r²SCAN+U single point with band energies, 15 runs (52 atoms, 64 k-points, spin-polarised): from 2.3 min (bands at 1 k-point) to 19 min (bands at 320 k-points) on 16 vCPUs (AMD EPYC), summing to 1.7 h.", "BoltzTraP2, band interpolation and Boltzmann transport, 3 runs (52 atoms, 16 bands): from 5 s (21 irreducible k-points) to 6 s (51 irreducible k-points) on 4 vCPUs (AMD EPYC), summing to 16 s.", "Together these used 27 vCPU-hours."]}}